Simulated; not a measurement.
{"reaction": "[Cr(C₂O₄)(H₂O)₄]⁺ ⇌ [Cr(C₂O₄)(OH)(H₂O)₃] + H⁺", "what": "Loss of a proton from Cr(III) with 1 × oxalate, at a net charge of +1", "ligand": {"name": "oxalate", "as_a_neutral_molecule": "C₂H₂O₄", "SMILES_without_its_movable_protons,_and_with_its_donors_numbered": "[O-:1]C(=[O:2])C([O-:3])=[O:4]"}, "about": "An equilibrium in water at 25 °C and infinite dilution, of the sort that decides what wet etches, cleans and polishes dissolve and keep in solution. A complex here has one central atom, and is given in its lowest form found, with whatever number of bound waters that has. Ions and ligands are crossed to fill series, so many of these species would really precipitate, polymerise or react further, or form too slowly to be seen, and none of that is considered.", "series": ["Loss of a proton from M(III) with 1 × oxalate, at a net charge of +1", "Loss of a proton from Cr(III) with 1 × L, at a net charge of +1", "Loss of a proton from Cr(III) with n × oxalate, at a net charge of +3 − 2n", "Loss of a proton from Cr(III) with 1 × oxalate, at a net charge of q"], "method": {"solvent": "There are two models of the water, both inside a continuum. The fuller one gives each solute 12 explicit outer waters, beyond any that are bound to its centre. The other has no outer waters. The continuum has no hydrogen bonds, and hydrates small or highly charged ions too weakly, so without outer waters a reaction that neutralises charge is often too favourable by many powers of ten.", "structures": "The learned potential OrbMol-v2, with a cheap continuum and corrections from DFT, searched the number of bound waters, the donors, the protons' places, the shape and the conformation. The lowest forms were then relaxed in B3LYP-D4 by PySCF, in C-PCM water with SMD's radii, with def2-SVP on H to F, def2-TZVP on heavier atoms (less the main groups' f functions), and diffuse functions on N, chalcogens and halogens. They were ranked by their free energy in ωB97M-V, the main method, less 8 kJ/mol for each bound water, which is our estimate of its gain from outer waters. The lowest was given outer waters, as were any close second and any likely form with one or two more bound waters, which may last only among outer ones. The lowest of those was then taken, by that method and the potential's vibrations, or by DFT's own where those were in doubt. It's used in every method. The model with no outer waters uses the form from which that cluster was begun, which needn't be its own lowest. Except under its clusters, a species is described below as it is with no outer waters.", "outer_waters": "The learned potential searched about 250 arrangements of the outer waters on that form, and B3LYP-D4 relaxed the whole of the likeliest cluster in which the solute keeps its protons and ligands. Its vibrations are from one-sided differences of DFT's forces, less the potential's estimate of their anharmonic error. A solute X has the chemical potential of X(H₂O)₁₂, less that of (H₂O)₁₂ at a twelfth of the liquid's concentration. One minimum so stands for the liquid's many arrangements. Bound waters may come off as it relaxes, which leaves more than 12 outer ones, and those further ones are subtracted at water's own chemical potential. The solute's conformation isn't searched again among the waters, so it may keep an inner hydrogen bond that they would really open. A free ligand, or an ion with only water's ligands, usually has the mean of two or three independent searches. Any CCSD(T) value with outer waters is ωB97M-V's, plus what CCSD(T) changes in the reaction without them, in which each proton is for this counted as H₃O⁺ less H₂O. There is none if a species has another form among the waters.", "free_energies": "All methods share the terms for nuclear motion: a rigid rotor with B3LYP-D4's unscaled harmonic vibrations, from differences of its forces, with Grimme's free-rotor entropy for modes under about 100 cm⁻¹. Small imaginary wavenumbers, which waters' nearly free turns often give, count as real. The terms include the spin's multiplicity and the symmetry number, which for a complex and its clusters is that of its donors on the nearest ideal polyhedron, halved if it's chiral and its ligand isn't. A linear complex has the whole molecule's, if that is larger. Other forms, conformers and orbital degeneracy aren't counted. Solutes are at 1 mol/L, and water is the pure liquid.", "energies": "Final energies are single points by PySCF, in the def2-TZVPD basis with density fitting, in SMD's continuum of water at 25 °C, with SMD18's radii for Br and I and at least 2 Å for each metal. Elements past Kr have def2's scalar-relativistic core potentials, and there is no other relativity, no spin–orbit coupling and no counterpoise correction. The second continuum is C-PCM, with 1.2 times the van der Waals radii (1.32 Å for H, and at least 2.4 Å for metals) and no surface tensions. The values in a vacuum are on the same structures. There most ions with two or more negative charges don't bind their last electrons, which only the basis holds in. Open shells are unrestricted. Several fillings of the centre's open shell were tried where its levels lie close.", "water": "With outer waters, a water molecule's chemical potential is the step from (H₂O)₁₂ to (H₂O)₁₃, by the means of about 16 searches of each. Without them, it's that of one molecule in the continuum, at 55.34 mol/L.", "protons": "With outer waters, the proton's chemical potential is calculated, as the step from (H₂O)₁₂ to H⁺(H₂O)₁₂. Without them it isn't calculated: its hydration free energy is −1112.5 kJ/mol, which Tissandier and colleagues derived from measurements (as given by Kelly, Cramer and Truhlar, J. Phys. Chem. B 111, 408).", "properties": "Charges, spins and Wiberg's bond orders are of ωB97M-V's orbitals in SMD, in intrinsic atomic orbitals that are built on the free atoms' Hartree–Fock orbitals. The frontier levels are that calculation's too, where the lowest empty one is often a diffuse state, and the dipole is about the centre of mass.", "tests": "Of 464 species that were searched again with twice the starts, 13 came out over 14 kJ/mol lower with outer waters, which is 2.5 powers of ten in a constant, and 13 as much higher. The largest fall was 25 kJ/mol. Of 925 searches of outer waters on ions that had several, 1 ended over 25 kJ/mol above their middle one, or the lower of two. Such a stray is left out, but wouldn't be noticed in a complex with a ligand, which nearly always has only one. In 189 reactions with no outer waters, ωB97M-V/def2-QZVPPD was 2.9 kJ/mol from the main method on average (4.2% of their free energies' mean size). In 189 reactions with no outer waters, ωB97M-V by Psi4 was 0.9 kJ/mol from the main method on average (1.3% of their free energies' mean size).", "runs": "The runs below include those on rival forms, whose warnings needn't apply to the forms that are used."}, "results": [{"model": "with 12 outer waters", "equation": "[Cr(C₂O₄)(H₂O)₄]⁺ ⇌ [Cr(C₂O₄)(OH)(H₂O)₃] + H⁺", "known_error": "Against 183 pKa values of complexes and oxoacids that were measured, or follow from measured constants, ωB97M-V's values with 12 outer waters were 1.6 powers of ten off on average (26% of their mean size), with a mean error of −0.3. The other methods' average misses were: PBE0-D3(BJ) 2.2, r²SCAN-D4 2.6, CCSD(T) 2.1 (on 81). Between like-charged cases that differ only in the ion or the ligand, the 1548 changes were off by 55% of their measured mean size, and 90% of the 1221 of a power of ten or more had the right sign. Within one oxidation state, the 563 changes were off by 80% of their measured mean size, and 85% of the 362 of a power of ten or more had the right sign. The check of ωB97M-V, whose marks were 2 powers of ten, 50% and 85%, was missed. For the 50 with this case's charges, the mean error was −0.1, with a standard deviation of 2.5. For the 7 with this ion, the mean error was −0.6, with a standard deviation of 1.5. Too few have this ligand to give an error for those.", "scatter": "Independent searches of one solute's outer waters scatter by about 6 kJ/mol, which here is a standard deviation of about 1.4 in the value.", "pKa": {"ωB97M-V": 4.1, "PBE0-D3(BJ)": 3.8, "r²SCAN-D4": 2.8}, "agreement": "The 3 methods agree in sign, and span 1.3, or 32% of ωB97M-V's value. They share the structures and the model of the water, whose errors aren't in that spread."}, {"model": "with no outer waters", "equation": "[Cr(C₂O₄)(H₂O)₄]⁺ ⇌ [Cr(C₂O₄)(OH)(H₂O)₃] + H⁺", "known_error": "Against 184 pKa values of complexes and oxoacids that were measured, or follow from measured constants, ωB97M-V's values with no outer waters were 3.7 powers of ten off on average (61% of their mean size), with a mean error of −1.6. The other methods' average misses were: PBE0-D3(BJ) 3.7, r²SCAN-D4 3.6, LC-ωPBE-D3(BJ) 3.8, CCSD(T) 4.3 (on 98). Between like-charged cases that differ only in the ion or the ligand, the 1583 changes were off by 91% of their measured mean size, and 87% of the 1256 of a power of ten or more had the right sign. Within one oxidation state, the 564 changes were off by 118% of their measured mean size, and 85% of the 363 of a power of ten or more had the right sign. The check of ωB97M-V, whose marks were 2 powers of ten, 50% and 85%, was missed. For the 50 with this case's charges, the mean error was −2.6, with a standard deviation of 3.1. For the 7 with this ion, the mean error was −4.5, with a standard deviation of 3.0. Too few have this ligand to give an error for those.", "pKa": {"ωB97M-V": -0.8, "PBE0-D3(BJ)": 1.8, "r²SCAN-D4": 0.2, "LC-ωPBE-D3(BJ)": 1.9}, "agreement": "The 4 methods differ in sign, and span 2.7. They share the structures and the model of the water, whose errors aren't in that spread.", "in_another_continuum": {"ωB97M-V in C-PCM": -4.1}}], "free_energy's_parts_kJ_per_mol": {"ωB97M-V energy in a vacuum": 858.0, "ωB97M-V SMD solvation": 306.6, "the protons' cited hydration": -1112.5, "B3LYP-D4 nuclear motion, with spin and symmetry": -56.9, "total with no outer waters": -4.8, "ωB97M-V change to the model with outer waters": 28.1, "total with 12 outer waters": 23.3}, "species": [{"species": "[Cr(C₂O₄)(H₂O)₄]⁺", "spin": "quartet", "spins_tried": ["quartet"], "ωB97M-V_⟨S²⟩": 3.767, "coordination_number": 6, "shape": "octahedral", "opposite_each_other": ["H₂O and H₂O", "H₂O and carboxyl O of C₂O₄", "H₂O and carboxyl O of C₂O₄"], "bonds_to_the_centre": [{"donor": "carboxyl O of C₂O₄", "B3LYP-D4_lengths_Å": [1.93, 1.935], "ωB97M-V_bond_orders": [0.49, 0.48]}, {"donor": "H₂O", "B3LYP-D4_lengths_Å": [2.019, 2.021, 2.03, 2.037], "ωB97M-V_bond_orders": [0.33, 0.33, 0.3, 0.3]}], "ωB97M-V_charges_e": {"Cr": 1.56, "C₂O₄": -1.34, "H₂O, on average": 0.19}, "ωB97M-V_spin_on_the_centre": 2.93, "most_positive_proton": {"on": "O", "ωB97M-V_charge_e": 0.451, "B3LYP-D4_bond_length_Å": 0.973}, "ωB97M-V_levels_eV": {"highest filled": -10.155, "lowest empty": 0.09}, "ωB97M-V_dipole_D": 29.07, "ωB97M-V_SMD_solvation_energy_kJ_per_mol": -563.8, "B3LYP-D4_zero_point_energy_kJ_per_mol": 336.5, "symmetry_number": 2, "searched": {"relaxations by the learned potential": 660, "constitutions ranked by DFT": 46, "forms that DFT began to relax": 9}, "B3LYP-D4_harmonic_wavenumbers_cm⁻¹": "65i 65 74 104 117 148 155 164 174 177 189 201 213 254 326 342 348 392 410 417 438 456 472 481 485 506 568 592 694 715 729 743 799 849 906 1260 1375 1582 1587 1590 1594 1718 1741 3714 3717 3720 3724 3788 3790 3794 3796", "B3LYP-D4_atoms_Å": "Cr 0.000 0.000 0.000; O -1.829 0.244 0.580; C -2.511 1.142 -0.063; O -3.676 1.439 0.151; C -1.678 1.841 -1.182; O -0.462 1.387 -1.260; O -2.154 2.716 -1.887; O -0.580 -1.411 -1.326; O 0.331 -1.477 1.352; O 1.908 -0.183 -0.689; O 0.633 1.386 1.325; H 0.799 2.276 0.968; H -0.143 -2.279 -1.267; H -0.286 -1.542 2.102; H 2.633 0.095 -0.101; H 1.228 -1.567 1.719; H 2.172 -1.039 -1.069; H -0.568 -1.154 -2.264; H 1.399 1.161 1.882", "its_clusters_with_outer_waters": [{"hydrogen_bonds_given_to_the_outer_waters": 8, "hydrogen_bonds_taken_from_them": 3, "ωB97M-V_charge_on_them_e": 0.52, "B3LYP-D4_bonds_to_the_centre_Å": {"carboxyl O of C₂O₄": [1.965, 1.975], "H₂O": [1.981, 1.999, 2.005, 2.007]}, "ωB97M-V_chemical_potential_less_that_with_no_outer_waters_kJ_per_mol": -57.8}], "the_first_cluster's_B3LYP-D4_atoms_Å": "Cr 0.000 0.000 0.000; O -1.342 0.119 1.431; C -2.252 1.022 1.290; O -3.169 1.244 2.075; C -2.098 1.846 -0.025; O -1.085 1.473 -0.744; O -2.884 2.737 -0.312; O -1.177 -1.295 -0.978; O 0.925 -1.509 0.890; O 1.386 -0.128 -1.447; O 1.094 1.377 0.950; H 1.550 2.034 0.345; H -1.002 -2.266 -0.828; H 1.142 -1.598 1.863; H 1.493 0.538 -2.184; H 1.480 -2.100 0.332; H 1.603 -1.038 -1.741; H -1.232 -1.155 -1.970; H 1.750 1.062 1.638; O 2.714 0.550 2.891; H 2.316 -0.299 3.190; H 3.602 0.318 2.581; O 1.814 -2.859 -1.264; H 2.544 -3.469 -1.444; H 1.002 -3.411 -1.171; O -1.059 1.865 -3.448; H -1.170 1.874 -2.467; H -1.652 2.546 -3.799; O -1.390 -1.844 3.352; H -1.365 -1.175 2.631; H -2.134 -1.523 3.908; O -1.375 -0.866 -3.588; H -1.291 0.114 -3.675; H -0.613 -1.228 -4.067; O 1.615 1.854 -3.158; H 0.680 1.978 -3.459; H 2.168 1.815 -3.953; O 2.137 3.136 -0.742; H 2.033 2.753 -1.643; H 3.087 3.298 -0.642; O -0.637 -3.875 -0.567; H -1.213 -4.523 -0.999; H -0.698 -4.053 0.414; O 1.343 -1.795 3.482; H 1.614 -2.741 3.506; H 0.375 -1.797 3.676; O -3.560 -0.403 4.345; H -3.424 0.210 3.587; H -3.411 0.138 5.134; O -0.781 -4.267 2.091; H 0.120 -4.417 2.449; H -1.086 -3.445 2.540; O 1.822 -4.514 3.206; H 2.549 -4.759 2.611; H 1.911 -5.105 3.971"}, {"species": "[Cr(C₂O₄)(OH)(H₂O)₃]", "spin": "quartet", "spins_tried": ["quartet"], "ωB97M-V_⟨S²⟩": 3.769, "coordination_number": 6, "shape": "octahedral", "opposite_each_other": ["H₂O and OH", "H₂O and carboxyl O of C₂O₄", "H₂O and carboxyl O of C₂O₄"], "bonds_to_the_centre": [{"donor": "carboxyl O of C₂O₄", "B3LYP-D4_lengths_Å": [1.961, 1.961], "ωB97M-V_bond_orders": [0.43, 0.43]}, {"donor": "OH", "B3LYP-D4_lengths_Å": [1.872], "ωB97M-V_bond_orders": [0.66]}, {"donor": "H₂O", "B3LYP-D4_lengths_Å": [2.064, 2.067, 2.1], "ωB97M-V_bond_orders": [0.28, 0.27, 0.24]}], "ωB97M-V_charges_e": {"Cr": 1.51, "C₂O₄": -1.42, "H₂O, on average": 0.16, "OH": -0.57}, "ωB97M-V_spin_on_the_centre": 2.91, "most_positive_proton": {"on": "O", "ωB97M-V_charge_e": 0.443, "B3LYP-D4_bond_length_Å": 0.972}, "ωB97M-V_levels_eV": {"highest filled": -9.904, "lowest empty": 0.585}, "ωB97M-V_dipole_D": 20.63, "ωB97M-V_SMD_solvation_energy_kJ_per_mol": -257.2, "B3LYP-D4_zero_point_energy_kJ_per_mol": 300.7, "symmetry_number": 1, "searched": {"relaxations by the learned potential": 220, "constitutions ranked by DFT": 16, "forms that DFT began to relax": 10}, "B3LYP-D4_harmonic_wavenumbers_cm⁻¹": "56 64 69 75 100 108 124 147 171 174 188 203 220 245 310 329 342 352 392 402 469 475 479 484 548 583 591 640 665 688 765 794 851 906 1286 1398 1583 1587 1590 1698 1716 3730 3733 3734 3796 3805 3806 3807", "B3LYP-D4_atoms_Å": "Cr 0.000 0.000 0.000; O -1.048 1.334 -0.984; C -2.311 1.087 -1.092; O -3.133 1.796 -1.661; C -2.737 -0.250 -0.404; O -1.750 -0.872 0.152; O -3.903 -0.627 -0.416; O 0.979 -1.417 1.138; O 0.556 -0.936 -1.523; O 1.707 1.162 -0.095; O -0.355 0.989 1.818; H 0.694 -1.522 2.062; H 0.995 -2.310 0.753; H -0.076 -0.893 -2.256; H 2.197 1.308 0.732; H 2.359 0.855 -0.747; H -1.226 0.818 2.215; H -0.261 1.957 1.796", "its_clusters_with_outer_waters": [{"hydrogen_bonds_given_to_the_outer_waters": 7, "hydrogen_bonds_taken_from_them": 6, "ωB97M-V_charge_on_them_e": 0.14, "B3LYP-D4_bonds_to_the_centre_Å": {"carboxyl O of C₂O₄": [1.984, 1.994], "OH": [1.922], "H₂O": [2.007, 2.023, 2.039]}, "ωB97M-V_chemical_potential_less_that_with_no_outer_waters_kJ_per_mol": -36.7}], "the_first_cluster's_B3LYP-D4_atoms_Å": "Cr 0.000 0.000 0.000; O -0.948 1.334 -1.122; C -2.219 1.171 -1.243; O -2.964 1.876 -1.921; C -2.769 -0.051 -0.447; O -1.854 -0.718 0.160; O -3.971 -0.312 -0.434; O 0.765 -1.397 1.221; O 0.394 -1.139 -1.497; O 1.780 0.936 -0.225; O -0.421 1.151 1.629; H 1.402 -1.157 1.949; H 1.005 -2.256 0.808; H -0.147 -0.955 -2.297; H 2.261 1.224 0.596; H 2.411 0.414 -0.788; H -0.466 0.694 2.518; H 0.021 2.031 1.744; O -2.083 -2.134 2.597; H -1.615 -2.967 2.355; H -2.124 -1.644 1.749; O 2.210 -0.523 3.255; H 2.987 -0.989 3.598; H 2.530 0.354 2.932; O 0.789 3.568 1.719; H 0.589 3.797 0.772; H 0.401 4.269 2.263; O 2.862 1.857 2.059; H 2.227 2.614 2.078; H 3.751 2.243 2.047; O -1.114 -0.620 -3.808; H -1.195 0.335 -4.039; H -0.758 -1.042 -4.604; O -0.796 -4.454 1.702; H -0.254 -4.175 0.930; H -0.158 -4.810 2.337; O 0.720 -3.533 -0.461; H 0.558 -2.712 -1.015; H 1.500 -3.970 -0.834; O 0.136 3.895 -0.892; H 0.914 3.963 -1.465; H -0.239 3.006 -1.079; O 2.990 -0.809 -1.863; H 3.195 -0.466 -2.746; H 2.014 -1.039 -1.883; O -6.159 0.961 -1.609; H -5.861 1.744 -2.096; H -5.334 0.579 -1.237; O -1.506 2.103 -4.319; H -0.700 2.625 -4.184; H -2.031 2.242 -3.502; O -0.557 -0.231 3.904; H -1.047 -0.997 3.513; H 0.386 -0.488 3.898"}], "run_times": ["a search by a learned potential (OrbMol-v2, with a cheap continuum), with single points by B3LYP-D4 in C-PCM water in PySCF (22 atoms): 326 s on 16 vCPUs (AMD EPYC).", "relaxation of the likeliest forms by B3LYP-D4 in C-PCM water, in PySCF, 2 runs (21 to 22 atoms): 1,122 to 1,258 s each on 16 vCPUs (AMD EPYC, Intel Xeon).", "a search by a learned potential (OrbMol-v2, with a cheap continuum), with single points and forces by B3LYP-D4 in C-PCM water in PySCF, 3 runs (21 to 22 atoms): 391 to 676 s each on 16 vCPUs (AMD EPYC, Intel Xeon).", "a search by a learned potential (OrbMol-v2, with a cheap continuum), with single points by B3LYP-D4 in C-PCM water in PySCF (3 atoms): 18 s on 8 vCPUs (AMD EPYC).", "relaxation of the likeliest forms by B3LYP-D4 in C-PCM water, in PySCF (3 atoms): 17 s on 4 vCPUs (AMD EPYC).", "vibrations by B3LYP-D4 in C-PCM water, in PySCF (3 atoms): 5 s on 4 vCPUs (AMD EPYC).", "def2-TZVPD single points in PySCF, in four functionals in SMD water, and in ωB97M-V also in C-PCM and a vacuum, 8 runs (3 to 19 atoms): 11 to 1,484 s each on 4 vCPUs (AMD EPYC).", "vibrations by B3LYP-D4 in C-PCM water, in PySCF, 2 runs (18 to 19 atoms): 506 to 578 s each on 16 vCPUs (AMD EPYC, Intel Xeon).", "a search of outer waters by a learned potential (OrbMol-v2, with a cheap continuum), 2 runs (54 to 55 atoms): 935 to 1,379 s each on 32 vCPUs (AMD EPYC).", "relaxation with outer waters by B3LYP-D4 in C-PCM water, in PySCF (55 atoms): 1,381 s on 32 vCPUs (AMD EPYC).", "vibrations with outer waters by B3LYP-D4 in C-PCM water, in PySCF, 8 runs (54 to 55 atoms): 1,562 to 2,372 s each on 32 vCPUs (AMD EPYC, Intel Xeon).", "def2-TZVPD single points in PySCF, in three functionals in SMD water, 2 runs (54 to 55 atoms): 1,024 to 1,128 s each on 32 vCPUs (AMD EPYC).", "relaxation with outer waters by B3LYP-D4 in C-PCM water, in PySCF (54 atoms): 974 s on 16 vCPUs (AMD EPYC)."]}